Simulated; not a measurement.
{"material": "amorphous Ga₂Zr₂O₇ on 4H-SiC", "family": "amorphous insulators on GaN and silicon carbide", "design": {"channel": "4H-SiC", "host": "Zr", "guest": "Ga", "share": 0.5, "nitrogen": 0}, "what": "one cell of amorphous Ga₂Zr₂O₇", "formula": "Ga20Zr20O70", "method": "Quenched from the melt with the learned potential PET-MAD, which also gave the vibrations, and relaxed with its cell in r²SCAN (our DFT code). The gap with vibrations is from one snapshot, so its difference from the gap at rest is noisy. A gap is at Γ. It passes over one filled level for every 20 anions, and up to as many empty ones that are spread over fewer than ten atoms. The optical permittivity is from r²SCAN in VASP.", "check_against_measurements": {"summary": "Barriers for holes were compared with 18 photoemission values from three groups, mostly of simple oxides on GaN. A change of insulator within one group's values was 0.63 eV off, against 1.03 eV for predicting no change, but among the metal oxides alone it was hardly better than predicting no change. Barriers for electrons failed the same check (1.6 eV off, no better than no change), and oxynitrides, the interface's own dipole and the other properties are unchecked.", "properties": {"barrier for holes": {"bar": "missed, with an error in a change of 0.63 eV, where 0.5 was allowed and predicting no change gives 1.03", "least_change_taken_as_resolved": "0.65 eV"}}, "failed": {"barrier for electrons": "an error in a change of 1.63 eV, against a bar of 0.50 and 1.60 for predicting no change"}}, "known_limit": "Against 12 measured cases on GaN and SiC, ten of this method's conduction edges were within about 0.8 eV, as often high as low. MgO's was about 3 eV too low, and that of an oxide of Al and Ti 1.5 eV too high. So a change in the barrier for electrons between insulators was no better than predicting none.", "caveats": ["By our own rule, a cell is partly crystallised if its cations' strongest Bragg peak is over half a perfect crystal's. Glassy ones have 0.15 to 0.4 of it, and some lie between.", "The hybrid's gaps of these glasses can miss those of real films by about 2 eV either way. Silica's is 9.9 eV against a measured 8.9 (Afanas'ev and Stesmans, 2000), and MgO's barriers on GaN are 2.3 eV for holes and 0.1 for electrons, against a measured 1.2 and 2.8 (Supardan and colleagues, 2019)."], "quench_ps": 13.8, "partly_crystallised": false, "density_g_cm3": 4.694, "optical_permittivity_zz": 3.623, "gap_ev": {"r2scan": 3.812, "hse06": 4.902, "dielectric_dependent_pbe0": 5.9, "dielectric_dependent_pbe0_with_vibrations": 5.423}, "cations": {"Ga": {"anions_around": 4.45, "median_bond_angstrom": 1.882}, "Zr": {"anions_around": 6.45, "median_bond_angstrom": 2.133}}, "largest_force_left_ev_angstrom": 0.021, "structure_from_learned_potential": {"lattice_angstrom": [[11.572, 0.0, 0.0], [0.0, 11.572, 0.0], [0.0, 0.0, 11.572]], "sites_fractional": [["Ga", 0.3874, 0.4046, 0.8869], ["O", 0.3055, 0.2069, 0.4622], ["O", 0.1095, 0.7543, 0.2742], ["Zr", 0.0975, 0.7237, 0.0886], ["O", 0.1697, 0.0253, 0.5944], ["Zr", 0.1549, 0.8324, 0.5632], ["O", 0.2176, 0.4811, 0.5726], ["O", 0.5359, 0.9374, 0.6262], ["Zr", 0.7443, 0.6581, 0.4149], ["O", 0.4391, 0.0107, 0.4046], ["O", 0.2079, 0.5383, 0.3315], ["O", 0.508, 0.7472, 0.0623], ["O", 0.0339, 0.4518, 0.4416], ["Zr", 0.0493, 0.5423, 0.6061], ["O", 0.1072, 0.9751, 0.8665], ["Ga", 0.734, 0.1762, 0.4671], ["O", 0.2448, 0.3741, 0.9548], ["Zr", 0.1207, 0.7863, 0.8256], ["O", 0.0403, 0.4795, 0.7621], ["O", 0.65, 0.5044, 0.4492], ["Zr", 0.2043, 0.9849, 0.0429], ["O", 0.7709, 0.0503, 0.564], ["O", 0.8236, 0.7951, 0.4744], ["Zr", 0.3701, 0.6576, 0.9918], ["O", 0.418, 0.3732, 0.3904], ["Ga", 0.0811, 0.396, 0.1599], ["O", 0.045, 0.3588, 0.0084], ["Ga", 0.7386, 0.1351, 0.9197], ["O", 0.9668, 0.7755, 0.8961], ["Zr", 0.3021, 0.6838, 0.3148], ["O", 0.2989, 0.1426, 0.9999], ["O", 0.4387, 0.8177, 0.2869], ["Zr", 0.3438, 0.5923, 0.6464], ["Ga", 0.7885, 0.8262, 0.142], ["Zr", 0.8735, 0.3216, 0.0408], ["O", 0.0616, 0.8976, 0.1048], ["Ga", 0.2012, 0.0534, 0.7509], ["Ga", 0.8336, 0.8586, 0.8754], ["O", 0.8015, 0.4736, 0.0516], ["O", 0.2299, 0.971, 0.2215], ["O", 0.1176, 0.1844, 0.8112], ["O", 0.28, 0.8188, 0.4402], ["Ga", 0.1681, 0.2368, 0.9592], ["O", 0.771, 0.1763, 0.0848], ["O", 0.535, 0.9433, 0.8762], ["Zr", 0.5611, 0.3348, 0.67], ["Ga", 0.8634, 0.5769, 0.1468], ["O", 0.7052, 0.7144, 0.2325], ["O", 0.4656, 0.287, 0.8135], ["O", 0.4676, 0.5909, 0.2629], ["Ga", 0.5691, 0.8931, 0.0246], ["Ga", 0.7731, 0.4389, 0.548], ["O", 0.1703, 0.6762, 0.6818], ["Ga", 0.9924, 0.0993, 0.895], ["O", 0.582, 0.2256, 0.5346], ["O", 0.082, 0.1028, 0.3444], ["Ga", 0.1709, 0.1255, 0.477], ["O", 0.8633, 0.5751, 0.3067], ["O", 0.0971, 0.264, 0.504], ["O", 0.2276, 0.8245, 0.9741], ["O", 0.6387, 0.1497, 0.3349], ["Zr", 0.0369, 0.5985, 0.3452], ["Zr", 0.0525, 0.9403, 0.2807], ["O", 0.7137, 0.3927, 0.6855], ["O", 0.4454, 0.5073, 0.9874], ["O", 0.0406, 0.5509, 0.1588], ["O", 0.6463, 0.1279, 0.7771], ["O", 0.7776, 0.8839, 0.7241], ["Zr", 0.8889, 0.9072, 0.5721], ["Ga", 0.5477, 0.7185, 0.216], ["O", 0.3842, 0.6121, 0.4647], ["O", 0.5964, 0.7452, 0.4392], ["O", 0.2435, 0.8795, 0.7235], ["O", 0.4216, 0.9699, 0.091], ["O", 0.8618, 0.5683, 0.5499], ["Zr", 0.7529, 0.0751, 0.2237], ["O", 0.0688, 0.6833, 0.4926], ["Ga", 0.4389, 0.1323, 0.078], ["Ga", 0.671, 0.9982, 0.6826], ["O", 0.8735, 0.9387, 0.2292], ["Ga", 0.3882, 0.9732, 0.2542], ["O", 0.8532, 0.0165, 0.9058], ["Ga", 0.4923, 0.1198, 0.8438], ["O", 0.7273, 0.8285, 0.9902], ["O", 0.4729, 0.4726, 0.6337], ["O", 0.934, 0.3281, 0.2096], ["O", 0.0746, 0.1252, 0.0358], ["Zr", 0.2281, 0.38, 0.4285], ["O", 0.9118, 0.7227, 0.1173], ["O", 0.1488, 0.322, 0.2781], ["Zr", 0.4666, 0.8442, 0.4784], ["O", 0.8276, 0.3084, 0.476], ["O", 0.4097, 0.7593, 0.6215], ["O", 0.0125, 0.8472, 0.6776], ["O", 0.399, 0.721, 0.8348], ["Zr", 0.9789, 0.2635, 0.3719], ["O", 0.5643, 0.1532, 0.9845], ["O", 0.1574, 0.6284, 0.9386], ["Ga", 0.1538, 0.4835, 0.8683], ["O", 0.3009, 0.5028, 0.7929], ["O", 0.6523, 0.9453, 0.159], ["Ga", 0.4948, 0.5127, 0.4033], ["O", 0.8693, 0.231, 0.8897], ["O", 0.859, 0.1326, 0.3546], ["O", 0.3634, 0.0567, 0.775], ["Zr", 0.419, 0.8739, 0.7568], ["O", 0.4205, 0.1574, 0.2291], ["O", 0.2696, 0.6761, 0.1395], ["Zr", 0.466, 0.1952, 0.3924], ["O", 0.0282, 0.9095, 0.4558]]}, "structure_after_r2scan": {"lattice_angstrom": [[11.27, 0.32, -0.236], [0.32, 11.578, -0.153], [-0.236, -0.153, 11.78]], "sites_fractional": [["Ga", 0.3887, 0.4037, 0.8931], ["O", 0.3186, 0.2092, 0.4773], ["O", 0.1103, 0.7481, 0.2696], ["Zr", 0.0858, 0.7082, 0.0841], ["O", 0.1658, 0.0273, 0.5962], ["Zr", 0.1696, 0.8314, 0.5638], ["O", 0.2324, 0.4868, 0.5772], ["O", 0.5284, 0.931, 0.6293], ["Zr", 0.7496, 0.6525, 0.4243], ["O", 0.4445, 0.0086, 0.4006], ["O", 0.221, 0.539, 0.3361], ["O", 0.5042, 0.7429, 0.0519], ["O", 0.0436, 0.4594, 0.4403], ["Zr", 0.0556, 0.5519, 0.5992], ["O", 0.0912, 0.9734, 0.8681], ["Ga", 0.7431, 0.1765, 0.4706], ["O", 0.2356, 0.3683, 0.9285], ["Zr", 0.1169, 0.7916, 0.823], ["O", 0.0387, 0.49, 0.7508], ["O", 0.6554, 0.5018, 0.4525], ["Zr", 0.2039, 0.9784, 0.0379], ["O", 0.7672, 0.0493, 0.5656], ["O", 0.8335, 0.791, 0.4637], ["Zr", 0.3642, 0.6596, 0.9695], ["O", 0.4219, 0.3743, 0.3932], ["Ga", 0.0819, 0.3895, 0.1709], ["O", 0.0396, 0.348, 0.0232], ["Ga", 0.7215, 0.1353, 0.9321], ["O", 0.9647, 0.7731, 0.8986], ["Zr", 0.3009, 0.6856, 0.3036], ["O", 0.2918, 0.1414, 0.9995], ["O", 0.4425, 0.8124, 0.2822], ["Zr", 0.3553, 0.6021, 0.652], ["Ga", 0.7904, 0.8319, 0.1376], ["Zr", 0.8632, 0.3224, 0.0555], ["O", 0.0726, 0.8823, 0.0997], ["Ga", 0.1841, 0.0541, 0.7546], ["Ga", 0.8248, 0.8578, 0.8727], ["O", 0.7798, 0.4734, 0.0666], ["O", 0.2339, 0.9718, 0.2137], ["O", 0.0926, 0.1816, 0.8159], ["O", 0.268, 0.8333, 0.4159], ["Ga", 0.1548, 0.2375, 0.9583], ["O", 0.7648, 0.1811, 0.0983], ["O", 0.5293, 0.9449, 0.8778], ["Zr", 0.5699, 0.3291, 0.6764], ["Ga", 0.8161, 0.5901, 0.1599], ["O", 0.7024, 0.7068, 0.2214], ["O", 0.4663, 0.2901, 0.812], ["O", 0.4711, 0.5837, 0.2624], ["Ga", 0.5657, 0.8876, 0.0212], ["Ga", 0.7767, 0.4367, 0.5567], ["O", 0.1753, 0.6791, 0.6856], ["Ga", 0.9749, 0.0981, 0.9023], ["O", 0.5894, 0.2292, 0.535], ["O", 0.0966, 0.0993, 0.3527], ["Ga", 0.1848, 0.1275, 0.4867], ["O", 0.8651, 0.5703, 0.31], ["O", 0.1049, 0.2701, 0.5086], ["O", 0.2569, 0.833, 0.9472], ["O", 0.6435, 0.1457, 0.3398], ["Zr", 0.0429, 0.6003, 0.3388], ["Zr", 0.0697, 0.9343, 0.2841], ["O", 0.7239, 0.3881, 0.6892], ["O", 0.4403, 0.5059, 0.9982], ["O", 0.057, 0.5458, 0.1629], ["O", 0.6351, 0.1271, 0.7757], ["O", 0.7804, 0.8851, 0.7203], ["Zr", 0.8937, 0.9078, 0.562], ["Ga", 0.5398, 0.705, 0.2012], ["O", 0.3958, 0.6288, 0.4668], ["O", 0.6015, 0.7472, 0.4498], ["O", 0.2335, 0.8875, 0.7317], ["O", 0.4244, 0.9696, 0.0911], ["O", 0.8614, 0.5678, 0.5558], ["Zr", 0.7587, 0.0754, 0.2272], ["O", 0.0778, 0.6864, 0.4887], ["Ga", 0.4352, 0.1309, 0.0796], ["Ga", 0.6667, 0.999, 0.6784], ["O", 0.8868, 0.9371, 0.2248], ["Ga", 0.3951, 0.9711, 0.2508], ["O", 0.8375, 0.0137, 0.9183], ["Ga", 0.4815, 0.1244, 0.8414], ["O", 0.7243, 0.8218, 0.986], ["O", 0.4827, 0.4735, 0.6374], ["O", 0.9331, 0.3283, 0.2197], ["O", 0.0688, 0.1197, 0.0368], ["Zr", 0.2341, 0.3818, 0.4352], ["O", 0.9044, 0.7108, 0.1206], ["O", 0.1567, 0.3153, 0.287], ["Zr", 0.4588, 0.8431, 0.4739], ["O", 0.836, 0.3061, 0.4816], ["O", 0.367, 0.783, 0.6067], ["O", 0.0167, 0.8467, 0.6707], ["O", 0.42, 0.7112, 0.8095], ["Zr", 0.9856, 0.2596, 0.3756], ["O", 0.5571, 0.1546, 0.984], ["O", 0.1619, 0.6344, 0.9334], ["Ga", 0.1588, 0.4923, 0.8516], ["O", 0.3128, 0.5181, 0.8013], ["O", 0.6577, 0.9465, 0.156], ["Ga", 0.4964, 0.5133, 0.4051], ["O", 0.8485, 0.2304, 0.9043], ["O", 0.8682, 0.1278, 0.3605], ["O", 0.3515, 0.0625, 0.7739], ["Zr", 0.4142, 0.8776, 0.7562], ["O", 0.4231, 0.1583, 0.2287], ["O", 0.2733, 0.6832, 0.128], ["Zr", 0.4704, 0.1952, 0.3915], ["O", 0.0303, 0.9101, 0.4526]]}, "run_times": ["r²SCAN and HSE06 on the channel's crystal in our DFT code (8 atoms): 8 s on 16 vCPUs (Intel Xeon).", "melt, quench and vibrations of the glass with PET-MAD, 6 runs (110 atoms): 1,661 to 1,994 s each on 4 vCPUs (AMD EPYC).", "r²SCAN relaxation of the glass in our DFT code, 6 runs (110 atoms): 145 to 671 s each on 16 vCPUs (AMD EPYC, Intel Xeon).", "levels of the glass in our DFT code, once with HSE06 and twice with dielectric-dependent PBE0, 6 runs (110 atoms): 253 to 833 s each on 16 vCPUs (AMD EPYC, Intel Xeon).", "melt and quench of the insulator on the channel with PET-MAD, 10 runs (279 atoms): 617 to 3,251 s each on 16 vCPUs (AMD EPYC, Intel Xeon).", "r²SCAN relaxation of the stack in our DFT code, 10 runs (375 atoms): 192 to 665 s each on 16 vCPUs (AMD EPYC, Intel Xeon)."]}